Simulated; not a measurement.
{"reaction": "SeH2 → Se + H2", "what": "Reductive elimination of H–H from selenium dihydride, in the gas", "about": "Each species is calculated as one uncharged molecule in vacuum, in its lowest form found, whatever its form in a real solid, liquid or vapour. Molecules are chosen to fill series, and some have never been made.", "series": ["Reductive elimination of H–H from MH2, in the gas", "Reductive elimination of H–X from SeHX, in the gas"], "method": {"program": "The DFT code, in Gaussian basis sets, with all electrons and scalar relativity (X2C).", "structures": "Shapes, conformers and spins were searched with the learned potential OrbMol-v2. The lowest few of each spin were then relaxed in PBE0-D3(BJ), which also gave the harmonic vibrations. That used x2c-TZVPPall on C and H, and the energies' basis on other atoms.", "energies": "Single points on those structures, each with a search for lower electronic states, in x2c-TZVPPall (quadruple zeta from K on) with added diffuse functions, and with no counterpoise correction. Open shells are unrestricted, and so is a singlet where that lowers it. Each species has the spin that is lowest in ωB97M-V, which is the main method. ωB97M(2) is a double hybrid.", "CCSD(T)": "On restricted Hartree–Fock orbitals, in x2c-TZVPPall, plus MP2's change on going to x2c-QZVPPall with added diffuse functions. Hf to Hg instead have cc-pwCVTZ-PP and cc-pwCVQZ-PP, with core potentials. The valence is correlated, with any shells just under it, and the rest is frozen. It isn't extrapolated to a complete basis.", "thermal_terms": "An ideal gas at 1 bar, of rigid rotors with PBE0-D3(BJ)'s unscaled harmonic vibrations. The entropy of modes under about 100 cm⁻¹ is damped by Grimme's formula. Only one conformer counts, so entropies and free energies of floppy molecules are rough. All the methods share these terms, and the spin–orbit shift.", "charges_and_bond_orders": "Intrinsic charges and spin populations come from the DFT code's own form of intrinsic atomic orbitals, and bond orders are Wiberg–Mayer indices in similar orbitals.", "spin_orbit_coupling": "Only degenerate radicals' first-order lowering is counted, from their PBE0 orbitals, or for a free atom from the DFT code's built-in PBE atom."}, "check_against_measurements": "This reaction counts as unchecked, as the check had too few cases like it. On 16 measured enthalpies of reductive elimination (of H2, CH4, SiH4 or a halogen, mostly from groups 13 and 14), ωB97M-V is off by a mean of 11 kJ/mol (3.7%), and passes the marks that were set beforehand.", "check_of_the_search": "Of 139 random reactions that were searched again, with 2.5 times the effort and other random starts, 0 of 263 species and 2 of 32 saddles came out over 4 kJ/mol lower. The largest fall in a barrier was 41 kJ/mol (13%). The reaction enthalpies moved by a mean of 0.1 kJ/mol (0.04%). That leaves out 1 whose repeat hadn't ended.", "products_less_reactants": {"enthalpy_at_298_K_kJ_per_mol": {"ωB97M-V": 203.0, "PBE0-D3(BJ)": 215.5, "r²SCAN-D4": 213.1, "ωB97M(2)": 210.3, "CCSD(T)": 203.8}, "agreement": "The 5 values agree on its sign. They span 13 kJ/mol, or 6% of ωB97M-V's.", "its_parts_kJ_per_mol": {"ωB97M-V electronic energy": 219.5, "spin–orbit shift": -12.1, "PBE0-D3(BJ) zero-point energy": -9.3, "heating to 298 K": 4.9}, "PBE0-D3(BJ)_entropy_at_298_K_J_per_mol_K": 88, "ωB97M-V_Gibbs_energy_at_1_bar_kJ_per_mol": {"298 K": 177, "500 K": 158, "700 K": 139}, "D3(BJ)_dispersion's_part_of_PBE0's_value_kJ_per_mol": 1.8}, "barrier": {"path": "One step, in the reactant's spin, in which a hydrogen moves from the centre to the ligand, which leaves. No other mechanism was searched, and one may be faster. No saddle in the product's spin was searched, nor the crossing to it, so the real rate may be higher or lower by powers of ten.", "no_result": "The learned potential OrbMol-v2 found a saddle point, but neither PBE0-D3(BJ) nor ωB97M-V gave one from it that joins these reactants and products. That doesn't show that there is none."}, "species": [{"species": "SeH2", "name": "selenium dihydride", "formula": "H2Se", "spin": "singlet", "starts_relaxed": {"by the learned potential": 8, "by DFT, until clearly higher": 3}, "in_PBE0-D3(BJ)": {"bonds_to_the_centre": [{"ligand": "H", "count": 2, "distances_Å": {"Se–H": 1.464}, "bond_order": 0.99, "relaxed_force_constant_N_per_m": 351, "ligand's_intrinsic_charge_e": 0.09}], "angles_degrees": {"H–Se–H": [91]}, "centre's_charge_e": {"intrinsic": -0.17, "Bader": 0.18}, "dipole_moment_D": 0.64, "highest_filled_level_eV": -7.11, "orbital_gap_eV": 6.62, "zero_point_energy_kJ_per_mol": 35.6, "entropy_at_298_K_J_per_mol_K": 219, "strongest_harmonic_infrared_bands_[cm⁻¹,km/mol]": [[1059, 2], [2441, 8], [2455, 7]], "atoms_Å": "Se 0.000 0.000 0.000; H -1.178 -0.353 -0.796; H -0.634 1.249 0.429"}}, {"species": "Se", "name": "selenium atom", "formula": "Se", "spin": "triplet", "⟨S²⟩_in_ωB97M-V": 2.003, "spins_tried": ["singlet", "triplet"], "electronic_energies_of_other_low_spins_over_this_one_kJ_per_mol": {"broken-symmetry singlet (a mixture of spins, with ⟨S²⟩ = 1.01 in ωB97M-V)": {"ωB97M-V": 37.3, "PBE0-D3(BJ)": 37.9, "r²SCAN-D4": 34.9, "ωB97M(2)": 42.4}}, "in_PBE0-D3(BJ)": {"centre's_intrinsic_spin_population": 2.0, "dipole_moment_D": 0.0, "highest_filled_level_eV": -6.86, "orbital_gap_eV": 2.66, "zero_point_energy_kJ_per_mol": 0.0, "entropy_at_298_K_J_per_mol_K": 177, "atoms_Å": "Se 0.000 0.000 0.000"}}, {"species": "H2", "name": "hydrogen", "formula": "H2", "smiles": "[H][H]", "spin": "singlet"}], "run_times": ["search over shapes, conformers and spins, with the learned potential OrbMol-v2, 2 runs (2 to 3 atoms): 10 s each on 4 vCPUs (AMD EPYC, Intel Xeon).", "PBE0-D3(BJ) relaxations and vibrations, in the DFT code, 3 runs (1 to 3 atoms): 3 to 22 s each on 4 vCPUs (AMD EPYC).", "single points in four functionals, with PBE0's charges and bond orders, in the DFT code, 4 runs (1 to 3 atoms): 9 to 36 s each on 4 vCPUs (AMD EPYC).", "CCSD(T) in a triple-zeta basis, and MP2 in a quadruple-zeta one, in the DFT code, 3 runs (1 to 3 atoms): 3 to 7 s each on 4 vCPUs (AMD EPYC).", "search for the saddle point, with the learned potential OrbMol-v2 (3 atoms): 34 s on 4 vCPUs (Intel Xeon).", "PBE0-D3(BJ) saddle search and vibrations, in the DFT code (3 atoms): 102 s on 4 vCPUs (AMD EPYC).", "ωB97M-V saddle search, relaxations and vibrations, in the DFT code (3 atoms): 492 s on 4 vCPUs (AMD EPYC)."]}